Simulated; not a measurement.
{"formula": "Rb3Ce2BiTe6", "space_group": "C2/m", "property": "relaxed structure and formation energy", "method": {"name": "r²SCAN+rVV10", "program": "dft", "known_error": "On compounds with a large volume per atom in our tests, it missed measured formation enthalpies by 0.06 eV per atom and volumes by 1.7% on average. Its competing phases and elements may have used any of our builds. Put on one zero, their energies agreed within 0.13 meV per atom in nine of ten, but about one magnetic run in fifty ended in another state."}, "notes": ["A learned potential took the relaxation's first steps, and DFT finished it. No distortion of lower symmetry was looked for, except any that an order of spins or orbitals brings, so the crystal may be unstable against one.", "The values with spin–orbit coupling rest on a further run, with no atom moved and the spins started along c. All the others leave it out. In our tests on four compounds of Pb, formation energies lay 0.12 eV per atom below measured enthalpies on average without the coupling, and 0.03 below with it.", "The hull is built from a list of measured and predicted phases of these elements, in the same method. Most of those were relaxed by a learned potential and then loosely by DFT, which in a few left the potential's cell as it was.", "Without spin–orbit coupling, which lowers free atoms of Tl, Pb, Bi and Po, the cohesive energy is too high.", "A label such as Rb1 counts that element's sites, in the structure's order.", "The formation energy is relative to bcc Rb, fcc Ce, rhombohedral Bi and trigonal Te.", "Our list of phases has no other structure of this formula, so none was compared.", "r²SCAN leaves the 4f electron of trivalent Ce at the Fermi level, which can make an insulator a metal. A partly filled 4f shell has several states in r²SCAN, and a calculation can end in one that is up to 0.1 eV per atom above the lowest.", "With spin–orbit coupling a gap in r²SCAN+rVV10 is usually too narrow, so it needn't be nearer the real one than the gap without.", "r²SCAN+rVV10 can choose the wrong magnetic order, or give one to a crystal that really has none.", "The moment on Ce is the spin alone, without the orbital moment, which opposes the spin and is usually larger."], "caution": "Some of these results are doubtful; see the notes after them.", "values": {"formation_energy_eV_per_atom": -1.346, "energy_above_hull_meV_per_atom": 6, "cohesive_energy_eV_per_atom": 3.74, "band_gap_eV": 0.97, "gap_is_direct": false, "least_direct_gap_eV": 0.98, "density_g_per_cm3": 5.32, "volume_Å3_per_atom": 39.31, "magnetic_order": "ferromagnetic", "kind_of_order_is_decided_in_this_method": false, "net_moment_μB_per_formula_unit": 2.0, "formation_energy_with_spin_orbit_eV_per_atom": -1.318, "band_gap_with_spin_orbit_eV": 0.82, "dimensions_of_bonding": 3, "is_polar": false, "nearest_neighbours_Å": {"Bi–Te": 3.17, "Ce–Te": 3.21, "Rb–Te": 3.63}, "neighbours": {"Rb1": "6 Te (4 at 3.63 and 2 at 3.67 Å) [RbTe₆ octahedron, angles 78 to 102°]", "Rb2": "6 Te (2 at 3.63, 2 at 3.64 and 2 at 3.66 Å) [RbTe₆ octahedron, angles 78 to 101°]", "Ce": "6 Te at 3.21 Å [CeTe₆ octahedron, angles 86 to 93°]", "Bi": "6 Te at 3.17 Å [BiTe₆ octahedron]", "Te1": "1 Bi at 3.17 Å, 2 Ce at 3.21 Å and 3 Rb (2 at 3.64 and 1 at 3.67 Å)", "Te2": "1 Bi at 3.17 Å, 2 Ce at 3.21 Å and 3 Rb (2 at 3.63 and 1 at 3.66 Å)"}, "lowest_mixture_of_other_formulas": [{"formula": "RbCeTe2", "space_group": "R-3m", "share_of_atoms": 0.667, "formation_energy_eV_per_atom": -1.664, "structure_is_from": "the Materials Project"}, {"formula": "RbBiTe2", "space_group": "R-3m", "share_of_atoms": 0.333, "formation_energy_eV_per_atom": -0.727, "structure_is_by_analogy": true}], "energy_above_that_mixture_meV_per_atom": 6}, "structure": {"cell": {"a": 8.041, "b": 13.928, "c": 8.84, "beta": 107.66}, "sites": [["Rb", "2a", 0, 0, 0], ["Rb", "4g", 0, 0.3326, 0], ["Ce", "4h", 0, 0.1666, 0.5], ["Bi", "2d", 0, 0.5, 0.5], ["Te", "4i", 0.2399, 0, 0.7073], ["Te", "8j", 0.2336, 0.3353, 0.707]], "relaxed_in": "r²SCAN+rVV10", "before_relaxation": {"source": "a calculated one from the Alexandria database", "space_group": "C2/m", "cell": {"a": 8.123, "b": 14.069, "c": 8.95, "beta": 107.61}, "sites": [["Rb", "2a", 0, 0, 0], ["Rb", "4g", 0, 0.3338, 0], ["Ce", "4h", 0, 0.1667, 0.5], ["Bi", "2d", 0, 0.5, 0.5], ["Te", "4i", 0.2368, 0, 0.7032], ["Te", "8j", 0.2333, 0.3345, 0.7035]]}}, "notes_on_the_results": {"notes": ["Another state ties with parallel spins, which are shown by convention.", "Through its 6 Te, Ce shares edges with 3 Ce and 3 Bi. Through its 6 Te, Bi shares edges with 6 Ce. That count leaves out Rb.", "The magnetic order is undecided, since the lowest states are too close to rank with confidence.", "The magnetic order is in doubt, since the runs that ranked the orders may have filled the orbitals differently.", "The band gap is indirect, from the zone-boundary point k = (0, 0, 0.5) to the zone-boundary point k = (0, 1, 0.5). Both edges of the gap belong to the majority spin. The least direct gap within one spin lies at a point near k = (0, 0.66, 0.49). Here k is in the reciprocal axes of the conventional cell.", "Spin–orbit coupling changes the gap by at most a third, and on average narrows the direct gaps by under a third of the least one, so the bands are taken not to be inverted by it.", "Beside the open 4f shell of trivalent Ce, the gap in r²SCAN+rVV10 usually opens at the 4f levels, and one of this size was typically a third of HSE06's in our tests."]}, "run_times": {"relaxation_and_ground_state": ["The learned potential PET-MAD, first guess at the structure, which DFT may not use (12 atoms): 13 s on 4 vCPUs (Intel Xeon).", "r²SCAN+rVV10 single point, 4 runs (12 atoms, spin-polarised): from 2.2 min (3×3×3 k-mesh, light settings) to 5.4 min (3×3×3 k-mesh) on 4 vCPUs (Intel Xeon), summing to 13 min.", "r²SCAN+rVV10 single point, 9 runs (spin-polarised): from 47 s (24 atoms, 12 k-points, light settings) to 2.6 min (12 atoms, 128 k-points) on 16 vCPUs (Intel Xeon), summing to 11 min.", "r²SCAN+rVV10 single point (24 atoms, 48 k-points, spin-polarised): 12 min on 32 vCPUs (Intel Xeon).", "r²SCAN+rVV10 relaxation, with its SCF unconverged (12 atoms, 45 k-points, spin-polarised): 4.1 min on 16 vCPUs (Intel Xeon).", "r²SCAN+rVV10 relaxation, 2 runs (12 atoms, spin-polarised): 2.9 min (100 k-points, 2 steps) and 13 min (45 k-points, 7 steps) on 16 vCPUs (Intel Xeon).", "r²SCAN+rVV10 relaxation (24 atoms, 48 k-points, spin-polarised, 2 steps): 15 min on 32 vCPUs (Intel Xeon).", "r²SCAN+rVV10 single point (12 atoms, 3×3×3 k-mesh, light settings): 21 s on 4 vCPUs (Intel Xeon).", "r²SCAN+rVV10 single point, 4 runs (24 atoms, 18 k-points, spin-polarised, light settings): 41 to 54 s each on 16 vCPUs (Intel Xeon), summing to 3.1 min.", "r²SCAN+rVV10 relaxation (24 atoms, 48 k-points, spin-polarised, 2 steps): 2.2 min on 16 vCPUs (Intel Xeon).", "r²SCAN+rVV10 single point with band energies, 3 runs (12 atoms, spin-polarised): from 79 s (3×3×3 k-mesh, bands at 17 k-points) to 3.9 min (100 k-points, bands at 85 k-points) on 16 vCPUs (Intel Xeon), summing to 8.3 min.", "r²SCAN+rVV10+SOC single point with band energies, 2 runs (12 atoms, 3×3×3 k-mesh): 5.5 min (bands at 17 k-points) and 22 min (with a search for the band edges over many further k-points) on 16 vCPUs (Intel Xeon).", "Together these used 34 vCPU-hours."]}}